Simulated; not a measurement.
{"subject": "Segregation of Si to the coincidence interface of Ir(111) with N-terminated WC-type TaN(0001)", "series": ["Guests at the coincidence interface of Ir(111) with N-terminated WC-type TaN(0001), in which the guest changes", "Si at the interfaces of Ir (fcc), in which the other material or the faces that meet changes"], "method": "Plane-wave PAW r²SCAN, at a cutoff of 570 eV, with no spin–orbit coupling, zero-point energy or entropy. The periodic cell has 184 sites and one guest for every 1.02 nm² of the interface, 10.9 Å from its images. Its size is fixed, and its second interface, whose atoms are held, is 12.8 Å away across the Ir. The learned potential PET-MAD proposed forms at the interface from 106 starts. r²SCAN relaxed 7 of those forms, mostly the likeliest to be lowest. The perfect crystal, in a cell of 108 sites, was searched likewise. The starts had the guest both on sites and in holes, and an atom that it replaces goes to the perfect crystal. A guest beside a vacancy wasn't tried, and a large one may lie lower there. Nor was it tried on the sites of the TaN or inside that, where it may lie lower. Relaxations ran to 0.015 eV/Å, looser than the program's default, on 4 k-points with a Gaussian smearing of 0.25 eV. Each energy is a single point on 25 k-points, at a smearing of 0.15 eV, with a search for lower electronic states, extrapolated to no smearing. In those the program solves a few k-points and interpolates to the rest, which isn't its default, and the search's trials take a coarser mesh. The other cells' meshes are about as dense. The other methods are such single points on r²SCAN's lowest structures, scaled to their own volume of Ir: PBEsol (480 eV, lengths × 0.9959) and RPBE (480 eV, lengths × 1.011). Neighbours are an element's atoms up to 1.25 times as far as its nearest. A segregation energy is a form's energy less that of the guest's lowest form in the perfect crystal, so a negative one means that the interface binds it. Whether the guest would dissolve or precipitate isn't tested.", "known_errors": "In our tests on 6 cases at interfaces, twice the area moved the lowest segregation energy by 0.04 eV on average (8% of the mean size, and at most 0.11 eV), and the change in the work of separation by 0.07 eV on average (8% of the mean size, and at most 0.18 eV). Harder searches on other potentials found a form over 0.05 eV lower, in the bulk or at the interface, in none of 20 random cases, and on the faces in 4 of 20. None of those tests had a compound wire or SiO2. ", "lab_check": "Too few measurements could be compared to pass or fail our segregation energies at interfaces. Against the only one, a loosely measured enthalpy at Al's interface with Al₂O₃, r²SCAN bound the guest too weakly, by 57% of the measured size.", "clean_interface": {"method": "r²SCAN", "surface_cells_of_wire_and_partner": [16, 13], "angle_between_their_shortest_lattice_vectors_deg": 13.9, "wire_strain_percent": 0, "partner_principal_strains_percent": [2.7, 2.7], "wire_thickness_A": 12.8, "partner_thickness_A": 10.0, "wire_atoms_in_a_full_layer": 16, "wire_atoms_added_at_the_interface": -3, "wires_outer_layers": [{"atoms": 13, "spacing_from_the_partners_first_layer_A": 1.84}], "pairs_across_the_interface": {"Ir-N": {"shortest_A": 1.97, "within_2.54_A": {"pairs_per_nm2": 12.7, "mean_A": 1.99}}, "Ir-Ta": {"shortest_A": 3.02, "within_3.73_A": {"pairs_per_nm2": 28.3, "mean_A": 3.42}}}, "work_of_separation_J_m2": 2.95, "parted_face": "The faces keep the interface's own arrangement or number of atoms, so they aren't both perfect.", "work_of_adhesion_against_a_perfect_face_J_m2": 2.29, "work_of_parting_one_layer_within_the_wire_J_m2": 4.73, "found_by": "learned potentials' searches over translations and the number of the wire's atoms, with the lowest forms relaxed in r²SCAN. The orientation and termination were chosen, and the interface was kept sharp."}, "in_the_perfect_crystal": [{"form": "in place of Ir", "r²SCAN": {"site_without_the_guest": {"neighbours": "12 Ir at a mean 2.72 Å", "Voronoi_volume_A3": 14.2}, "guest_to_neighbours_A": {"Ir": [2.7, 2.7, 2.7, 2.7, 2.7, 2.7, 2.7, 2.7, 2.7, 2.7, 2.7, 2.7]}, "guest_Voronoi_volume_A3": 13.9, "largest_move_of_the_host_A": 0.02, "guest_Bader_charge_e": 1.0}}], "at_the_interface": [{"form": "in place of Ir, 0.9 Å from the plane", "such_places_per_nm2": 0.98, "r²SCAN": {"site_without_the_guest": {"neighbours": "1 N at a mean 1.97 Å and 7 Ir at a mean 2.69 Å", "Voronoi_volume_A3": 15.5}, "guest_off_that_site_A": 0.4, "guest_to_neighbours_A": {"N": [1.77], "Ir": [2.37, 2.4, 2.49, 2.7, 2.77]}, "guest_Voronoi_volume_A3": 14.4, "largest_move_of_the_host_A": 0.16, "guest_Bader_charge_e": 1.91, "segregation_energy_eV": -1.48}}, {"form": "in place of Ir, 0.8 Å from the plane (the roomiest site)", "such_places_per_nm2": 0.98, "r²SCAN": {"site_without_the_guest": {"neighbours": "1 N at a mean 2.02 Å and 6 Ir at a mean 2.71 Å", "Voronoi_volume_A3": 15.9}, "guest_off_that_site_A": 0.93, "guest_to_neighbours_A": {"N": [1.74], "Ir": [2.28, 2.35]}, "guest_Voronoi_volume_A3": 17.0, "largest_move_of_the_host_A": 0.11, "guest_Bader_charge_e": 2.07, "segregation_energy_eV": -1.26}}, {"form": "on a site of Ir, whose atom it has pushed into a hole, 0.9 Å from the plane", "such_places_per_nm2": 0.98, "r²SCAN": {"site_without_the_guest": {"neighbours": "1 N at a mean 1.97 Å and 7 Ir at a mean 2.69 Å", "Voronoi_volume_A3": 15.5}, "guest_off_that_site_A": 0.48, "guest_to_neighbours_A": {"N": [1.78], "Ir": [2.4, 2.41, 2.43, 2.51, 2.89]}, "guest_Voronoi_volume_A3": 13.6, "largest_move_of_the_host_but_for_the_pushed_atom_A": 0.19, "guest_Bader_charge_e": 1.96, "segregation_energy_eV": -1.07}}, {"form": "in place of Ir, 0.8 Å from the plane", "such_places_per_nm2": 0.98, "r²SCAN": {"site_without_the_guest": {"neighbours": "1 N at a mean 2.00 Å and 7 Ir at a mean 2.72 Å", "Voronoi_volume_A3": 14.6}, "guest_off_that_site_A": 0.71, "guest_to_neighbours_A": {"N": [1.76], "Ir": [2.34, 2.37, 2.41, 2.72, 2.89]}, "guest_Voronoi_volume_A3": 14.1, "largest_move_of_the_host_A": 1.16, "guest_Bader_charge_e": 2.09, "segregation_energy_eV": -1.04}}, {"form": "in place of Ir, 1.0 Å from the plane (the tightest site)", "such_places_per_nm2": 0.98, "r²SCAN": {"site_without_the_guest": {"neighbours": "1 N at a mean 1.98 Å and 9 Ir at a mean 2.71 Å", "Voronoi_volume_A3": 13.3}, "guest_to_neighbours_A": {"N": [1.79]}, "guest_Voronoi_volume_A3": 12.8, "largest_move_of_the_host_A": 0.08, "guest_Bader_charge_e": 1.49, "segregation_energy_eV": -0.94}}, {"form": "interstitial, 1.3 Å from the plane", "such_places_per_nm2": 0.98, "r²SCAN": {"nearest_site_of_the_clean_cell_A": 2.23, "guest_to_neighbours_A": {"Ir": [2.33, 2.34, 2.38, 2.42, 2.5, 2.59, 2.78], "N": [2.71, 2.93, 3.2]}, "guest_Voronoi_volume_A3": 13.5, "largest_move_of_the_host_A": 0.19, "guest_Bader_charge_e": 1.68, "segregation_energy_eV": -0.94}}], "lowest_form": {"segregation_energy_eV": {"r²SCAN": -1.48, "PBEsol": -1.41, "RPBE": -1.42}, "agreement": "The methods agree on the sign. In r²SCAN, PBEsol and RPBE the interface binds the guest. They span 0.07 eV, or 5% of the largest."}, "cohesion": {"method": "The cell is parted between its two materials by 13 Å of vacuum, with a dipole correction, and relaxed. The change in the work of separation is the guest's energy on the faces less that in its lowest form at the interface (Rice and Wang's measure), so a positive one strengthens it and a negative one embrittles it. This is ideal brittle parting, with no plasticity, and it matters only as far as the guest gathers there. r²SCAN relaxed 8 of the potential's forms on the faces. Some places that would also draw an added Ir atom out of the perfect crystal aren't counted for an added guest. The two materials stay joined at the cell's second interface.", "lab_check": "This sort missed its lab check, of the sign of a guest's effect on adhesion. With the guest in the lowest form that counted on either face, r²SCAN (in some cases r²SCAN+rVV10) had the right sign in 12 of 13 cases where it lowers a measured adhesion, and in 6 of 11 where it raises one (3 of 11 before we found values on oxides' faces unsound, and stopped counting them). With the guest kept on the wire's face those were 9 of 13 and 9 of 11. Most of the measurements are loose, and a bare face can be far more reactive than a real one.", "doubts": ["Some of these results are doubtful; see the notes after them."], "with_the_guest_on_the_face_of_the_wire": {"form": "in place of Ir, in the outermost plane of the face of Ir", "r²SCAN": {"site_without_the_guest": {"neighbours": "7 Ir at a mean 2.66 Å"}, "guest_to_neighbours_A": {"Ir": [2.45, 2.56, 2.57, 2.61, 2.63, 2.71, 2.72]}, "largest_move_of_the_host_A": 0.05, "guest_Bader_charge_e": 0.79, "change_in_work_function_eV": 0.0, "segregation_energy_eV": -1.35}, "change_in_work_of_separation_eV_per_guest": {"r²SCAN": 0.12, "PBEsol": -0.03, "RPBE": 0.16}, "at_this_coverage": {"r²SCAN": {"J_m2": 0.02, "percent_of_the_clean_work": 0.6}}, "agreement": "In r²SCAN and RPBE it raises the work of separation of the interface. In PBEsol the value is within 0.05 eV of zero. They span 0.19 eV, or 119% of the largest."}, "with_the_guest_on_the_face_of_the_other_material": {"form": "added, 1.0 Å beyond the outermost plane of the face of TaN", "r²SCAN": {"guest_to_neighbours_A": {"N": [1.8, 1.8, 1.8]}, "largest_move_of_the_host_A": 0.24, "guest_Bader_charge_e": 2.19, "change_in_work_function_eV": -0.39, "segregation_energy_eV": -1.01}, "change_in_work_of_separation_eV_per_guest": {"r²SCAN": 0.46, "PBEsol": 0.38, "RPBE": 0.66}, "at_this_coverage": {"r²SCAN": {"J_m2": 0.07, "percent_of_the_clean_work": 2.4}}, "agreement": "The methods agree on the sign. In r²SCAN, PBEsol and RPBE it raises the work of this parting, which isn't the easiest. They span 0.28 eV, or 42% of the largest."}, "notes_on_the_results": {"doubts": ["So its faces are metastable, and the value of a guest that disturbs them is unsure by up to about 0.5 eV."]}}, "structure": {"about": "The lowest form at the interface, relaxed in r²SCAN, in Å, from the guest outwards. The interface is normal to z.", "cell": [[10.875, 0.0, 0.0], [-5.437, 9.418, 0.0], [-0.442, 0.39, 22.833]], "atoms": "Si 0.00 0.00 0.00; N -0.36 -0.35 1.70; Ir -0.47 -1.13 -2.03; Ir 2.37 0.39 -0.09; Ir 1.20 -2.18 -0.04; Ir 0.93 1.18 -2.25; Ir 0.82 2.64 -0.07; N 0.58 2.37 1.88; Ir -1.83 1.19 -2.20; Ir -1.87 2.53 -0.01; N 2.55 0.27 1.88; Ta 0.90 0.69 3.03; N -2.37 1.66 1.71; Ir 2.30 -1.17 -2.22; Ta -2.03 -0.03 2.89; Ta 0.08 -2.17 2.89; N 1.75 -2.72 1.77; N -3.26 -1.24 1.69; Ir -3.13 -1.11 -2.21; N -1.13 -3.46 1.76; Ir -0.49 3.54 -2.19; Ir 0.87 -3.51 -2.21; Ir -0.63 -4.20 -0.01; Ta -1.17 2.88 2.93; Ir 3.87 -1.89 -0.01; Ta 2.99 -1.49 2.94; N -0.35 -0.52 4.41; Ir 3.66 1.25 -2.23; Ir -1.86 -3.46 -2.16; Ir 0.92 -0.37 -4.43; Ir 3.57 2.83 -0.08; Ir -4.25 -1.62 -0.02; Ir 2.21 3.58 -2.20; Ir -1.78 -0.36 -4.40; Ir -0.44 1.99 -4.42; N 3.45 3.06 1.88; Ta -2.81 -2.91 2.90; Ta 1.77 3.59 3.01; Ta 3.87 1.39 2.99; N 0.50 2.38 4.47; N -1.57 4.58 1.75; Ir -4.48 1.27 -2.21; N 2.60 0.20 4.46; Ir -0.45 -2.71 -4.42; Ir -3.15 3.58 -2.19; N -2.43 1.65 4.41; Ir 2.28 2.01 -4.43; N 4.65 -1.98 1.81; Ir -4.52 2.99 -0.03; Ta -4.07 2.12 2.90; N 1.76 -2.68 4.40; Ir 3.62 -3.50 -2.20; Ir 5.05 -1.07 -2.20; N -3.26 -1.26 4.40; Ir 2.27 -2.72 -4.42; N -1.16 -3.41 4.40; Ta 2.20 -4.39 2.93; Ir 3.64 -0.35 -4.44; N -5.39 0.88 1.83; Ta -4.91 -0.80 2.93; Ir -5.75 0.57 -0.10; Ir -3.14 2.00 -4.42; Ta 0.92 0.68 5.85; Ir -3.16 -2.69 -4.41; N -4.47 3.83 1.76; Ta -2.01 -0.04 5.82; Ta 0.08 -2.21 5.80; Ir 0.91 4.37 -4.42; Ir -4.51 -0.34 -4.43; N 3.45 3.10 4.46; Ir -1.80 4.36 -4.42; Ir 4.71 -4.43 0.00; N -1.58 4.54 4.42; Ta -1.17 2.85 5.84; Ir -0.43 0.43 -6.66; Ta 3.02 -1.49 5.81; N 4.70 -1.99 4.42; Ta 5.13 -3.68 2.94; Ir 0.92 -1.94 -6.66; N -5.34 0.92 4.43; Ir 2.26 0.42 -6.64; Ta 1.77 3.58 5.86; Ta -2.84 -2.94 5.81; Ir -1.79 -1.93 -6.63; Ta 3.86 1.41 5.84; Ir 4.99 -2.70 -4.42; Ir -5.89 3.60 -2.20; Ir 0.91 2.80 -6.63; N -0.35 -0.52 7.23; Ir -3.14 0.44 -6.63; N -4.51 3.82 4.41; Ta -4.09 2.13 5.82; Ir -1.79 2.79 -6.66; Ir 6.30 -3.44 -2.17; Ta 2.18 -4.39 5.81; Ir -5.87 2.01 -4.44; Ta -4.92 -0.77 5.81; N 0.51 2.37 7.27; N 2.61 0.20 7.22; Ir -4.52 4.36 -4.42; Ir 3.63 -1.92 -6.66; N -2.42 1.65 7.26; N 1.75 -2.69 7.19; Ir -0.43 -4.29 -6.65; N -3.25 -1.25 7.23; Ir 3.63 2.80 -6.61; Ta -6.15 4.31 2.94; N -1.18 -3.41 7.21; Ir 2.28 -4.28 -6.66; N 6.87 -4.21 1.84; Ir 5.00 0.44 -6.65; Ir -4.50 2.78 -6.65; Ta 5.11 -3.67 5.82; N 3.45 3.10 7.24; Ir 7.47 -4.27 -0.04; N -1.59 4.52 7.22; Ta 0.96 0.71 8.74; N 4.70 -1.98 7.20; Ir -0.45 -1.17 -8.87; Ta 0.08 -2.18 8.69; Ta -2.01 -0.04 8.75; Ir 0.92 1.21 -8.86; N -5.33 0.93 7.22; N 6.78 -4.16 4.45; Ir -1.78 1.23 -8.86; Ir 2.25 -1.15 -8.88; Ta -1.17 2.84 8.74; Ta 3.02 -1.49 8.66; N -4.51 3.83 7.22; Ir 4.99 -4.26 -6.65; Ir 6.35 -1.90 -6.64; Ir -3.18 -1.10 -8.86; Ta -6.18 4.31 5.83; Ir -7.25 4.37 -4.40; Ir -0.41 3.61 -8.86; Ir 0.94 -3.53 -8.87; Ta 1.79 3.55 8.75; Ir 3.59 1.22 -8.85; Ta -2.85 -2.97 8.71; Ta 3.89 1.41 8.70; Ir -1.80 -3.47 -8.84; Ir 2.27 3.59 -8.82; N -0.27 -0.47 9.86; Ta -4.11 2.15 8.73; Ta 2.15 -4.37 8.67; Ta -4.92 -0.80 8.69; Ir -4.53 1.24 -8.89; Ir -3.13 3.55 -8.88; N 2.72 0.16 9.82; Ir 3.65 -3.48 -8.89; Ir 4.98 -1.10 -8.88; N 0.55 2.37 9.97; N 1.77 -2.63 9.80; N -2.49 1.69 9.94; N -1.16 -3.33 9.87; N -3.30 -1.35 9.87; Ta 5.09 -3.70 8.69; N 6.78 -4.16 7.23; N -1.68 4.57 9.82; N 3.57 3.05 9.91; Ir 7.71 -4.25 -6.63; N 4.66 -2.04 9.80; Ir -1.81 -0.33 -10.99; Ir 0.83 -0.45 -11.12; Ir -5.86 3.56 -8.82; N -5.30 0.83 9.84; Ir -0.39 1.99 -11.04; Ir 6.36 -3.43 -8.86; Ir 2.17 2.03 -11.07; Ir -0.43 -2.86 -11.10; Ta -6.20 4.33 8.70; N -4.55 3.96 9.86; Ir 3.53 -0.33 -11.04; Ir 2.28 -2.78 -11.05; Ir -3.04 1.97 -11.17; Ir -3.12 -2.57 -11.13; Ir 1.03 4.50 -11.03; Ir -1.68 4.35 -11.06; Ir -4.60 -0.21 -11.11; Ir 5.01 -2.63 -11.05; Ir -4.44 4.21 -11.06; N 6.67 -4.23 9.87; Ir -6.05 2.05 -11.05; Ir -7.23 4.37 -10.91"}, "run_times": ["relaxations with the learned potential PET-MAD, which propose the guest's sites, 3 runs (108 to 184 atoms): 82 to 1,093 s each on 16 vCPUs (AMD EPYC, Intel Xeon).", "r²SCAN relaxation, 3 runs (108 to 109 atoms): 135 to 158 s each on 8 vCPUs (AMD EPYC).", "r²SCAN single point, with a search for lower electronic states, in the DFT code, 9 runs (108 to 185 atoms): 302 to 2,633 s each on 16 vCPUs (AMD EPYC, Intel Xeon).", "PBEsol stresses of the perfect crystal, for its lattice, in the DFT code (1 atoms): 5 s on 16 vCPUs (AMD EPYC).", "PBEsol single point, with a search for lower electronic states, in the DFT code, 4 runs (108 to 184 atoms): 21 to 45 s each on one H200.", "RPBE stresses of the perfect crystal, for its lattice, in the DFT code (1 atoms): 5 s on 16 vCPUs (AMD EPYC).", "RPBE single point, with a search for lower electronic states, in the DFT code, 4 runs (108 to 184 atoms): 22 to 53 s each on one H200.", "r²SCAN relaxation, 19 runs (184 to 185 atoms): 473 to 1,045 s each on 16 vCPUs (AMD EPYC, Intel Xeon, Intel Xeon 6975P-C).", "PBEsol single point, with a search for lower electronic states, in the DFT code (184 atoms): 1,087 s on 16 vCPUs (AMD EPYC).", "RPBE single point, with a search for lower electronic states, in the DFT code (184 atoms): 1,066 s on 16 vCPUs (AMD EPYC).", "r²SCAN relaxation (184 atoms): 28 s on one H200.", "r²SCAN single point, with a search for lower electronic states, in the DFT code (184 atoms): 321 s on one H200.", "r²SCAN single point, with a search for lower electronic states, in the DFT code, 3 runs (184 to 185 atoms): 233 to 427 s each on one H100.", "PBEsol single point, with a search for lower electronic states, in the DFT code, 2 runs (184 to 185 atoms): 57 to 67 s each on one H100.", "RPBE single point, with a search for lower electronic states, in the DFT code, 2 runs (184 to 185 atoms): 64 to 69 s each on one H100."]}